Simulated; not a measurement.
{"formula": "PdRhSe3", "space_group": "R-3", "property": "relaxed structure and formation energy", "method": {"name": "r²SCAN", "program": "dft", "known_error": "On compounds other than oxides and halides in our tests, it missed measured formation enthalpies by 0.06 eV per atom and volumes by 1.6% on average. Its competing phases and elements may have used any of our builds. Put on one zero, their energies agreed within 0.13 meV per atom in nine of ten, but about one magnetic run in fifty ended in another state."}, "notes": ["A learned potential took the relaxation's first steps, and DFT finished it. No distortion of lower symmetry was looked for, except any that an order of spins or orbitals brings, so the crystal may be unstable against one.", "The hull is built from a list of measured and predicted phases of these elements, in the same method. Most of those were relaxed by a learned potential and then loosely by DFT, which in a few left the potential's cell as it was.", "In our tests the cohesive energies of 22 transition metals missed by 0.4 eV per atom on average, and a compound carries its elements' errors in proportion.", "The states at the Fermi level are averaged over about 0.1 eV.", "The formation energy is relative to fcc Pd (ferromagnetic in r²SCAN, unlike the real metal; the moments lower that metal by about 10 meV per Pd atom), fcc Rh and trigonal Se.", "Our list of phases has no other structure of this formula, so none was compared."], "structure": {"cell": {"a": 6.391, "c": 16.773}, "sites": [["Pd", "6c", 0, 0, 0.1501], ["Rh", "6c", 0, 0, 0.3476], ["Se", "18f", 0.006, 0.3054, 0.252]], "relaxed_in": "r²SCAN", "before_relaxation": {"source": "a calculated one from the Alexandria database", "space_group": "R-3", "cell": {"a": 6.456, "c": 16.795}, "sites": [["Pd", "6c", 0, 0, 0.1484], ["Rh", "6c", 0, 0, 0.3485], ["Se", "18f", 0.0067, 0.3042, 0.2518]]}}, "values": {"formation_energy_eV_per_atom": -0.385, "energy_above_hull_meV_per_atom": 81, "cohesive_energy_eV_per_atom": 3.81, "band_gap_eV": 0.0, "states_at_fermi_level_per_eV_per_atom": 0.61, "unenhanced_sommerfeld_coefficient_mJ_per_K2_per_mol_of_atoms": 1.44, "density_g_per_cm3": 7.49, "volume_Å3_per_atom": 19.78, "magnetic_order": "none", "dimensions_of_bonding": 3, "is_polar": false, "nearest_neighbours_Å": {"Rh–Se": 2.48, "Pd–Se": 2.54}, "neighbours": {"Pd": "6 Se (3 at 2.54 and 3 at 2.58 Å) [PdSe₆ octahedron, angles 81 to 101°]", "Rh": "6 Se (3 at 2.48 and 3 at 2.51 Å) [RhSe₆ octahedron, angles 84 to 101°]", "Se": "2 Rh at 2.48 and 2.51 Å and 2 Pd at 2.54 and 2.58 Å"}, "shortest_distances_of_other_pairs_Å": {"Pd–Rh": 3.31, "Rh–Rh": 3.72, "Pd–Pd": 3.73}, "lowest_mixture_of_other_formulas": [{"formula": "RhSe2", "space_group": "Pnma", "share_of_atoms": 0.6, "formation_energy_eV_per_atom": -0.517, "structure_is_from": "the Materials Project"}, {"formula": "PdSe", "space_group": "P4_2/m", "share_of_atoms": 0.4, "formation_energy_eV_per_atom": -0.389, "structure_is_from": "the Materials Project"}], "energy_above_that_mixture_meV_per_atom": 81}, "notes_on_the_results": {"notes": ["Through its 6 Se, Pd shares a face with 1 Rh, edges with 3 Pd, and corners with 9 Rh. Through its 6 Se, Rh shares a face with 1 Pd, edges with 3 Rh, and corners with 9 Pd.", "No lower state came from starting with parallel or opposed spins."]}, "run_times": {"relaxation_and_ground_state": ["The learned potential PET-MAD, first guess at the structure, which DFT may not use (10 atoms): 10 s on 4 vCPUs (AMD EPYC).", "r²SCAN single point, 7 runs (10 atoms): from 6 s (6×6×6 k-mesh, light settings) to 22 s (196 k-points, spin-polarised, light settings) on 4 vCPUs (AMD EPYC), summing to 91 s.", "r²SCAN single point, 5 runs: from 7 s (10 atoms, 448 k-points) to 34 s (20 atoms, 108 k-points, spin-polarised, light settings) on 16 vCPUs (AMD EPYC), summing to 1.7 min.", "r²SCAN relaxation (10 atoms, 6×6×6 k-mesh, 5 steps): 8 s on 16 vCPUs (AMD EPYC).", "r²SCAN single point with band energies (10 atoms, 6×6×6 k-mesh, bands at 246 k-points): 15 s on 16 vCPUs (AMD EPYC).", "Together these used 40 vCPU-minutes."]}}